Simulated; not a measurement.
{"formula": "Sr5Zn6", "space_group": "Cmmm", "property": "electric field gradients and quadrupole couplings", "method": {"name": "r²SCAN", "program": "dft", "known_error": "In our tests on 74 crystals, 83 quadrupole couplings of various elements lay typically 10% from the measured ones, and within 25% four times in five, though small ones can be far off."}, "notes": ["The gradients are for atoms at rest. Vzz is the tensor's principal value of largest size. A coupling is the size of eQVzz/h, for the isotope's tabulated quadrupole moment Q (Stone, IAEA, INDC(NDS)-0833, 2021). A site's number counts its element's sites in the structure's order."], "caution": "Some of these results are doubtful; see the notes after them.", "values": {"sites": {"Sr1": {"Vzz_1e21_V_per_m2": 2.36, "asymmetry": 0.46, "isotope": "87Sr", "quadrupole_coupling_size_MHz": 17.4, "highest_NQR_line_MHz": 2.84}, "Sr2": {"Vzz_1e21_V_per_m2": 1.73, "asymmetry": 0.97, "isotope": "87Sr", "quadrupole_coupling_size_MHz": 12.7, "highest_NQR_line_MHz": 1.95}, "Sr3": {"Vzz_1e21_V_per_m2": -1.59, "asymmetry": 0.76, "isotope": "87Sr", "quadrupole_coupling_size_MHz": 11.7, "highest_NQR_line_MHz": 1.86}, "Zn1": {"Vzz_1e21_V_per_m2": -4.88, "asymmetry": 0.91, "Vzz_axis": "along a", "isotope": "67Zn", "quadrupole_coupling_size_MHz": 14.4, "highest_NQR_line_MHz": 3.86}, "Zn2": {"Vzz_1e21_V_per_m2": -4.55, "asymmetry": 0.83, "Vzz_axis": "along a", "isotope": "67Zn", "quadrupole_coupling_size_MHz": 13.4, "highest_NQR_line_MHz": 3.65}, "Zn3": {"Vzz_1e21_V_per_m2": 5.02, "asymmetry": 0.38, "Vzz_axis": "along c", "isotope": "67Zn", "quadrupole_coupling_size_MHz": 14.8, "highest_NQR_line_MHz": 4.32}}}, "structure": {"cell": {"a": 4.59, "b": 31.399, "c": 4.534}, "sites": [["Sr", "2a", 0, 0, 0], ["Sr", "4i", 0, 0.3864, 0], ["Sr", "4j", 0, 0.1954, 0.5], ["Zn", "4i", 0, 0.27, 0], ["Zn", "4j", 0, 0.081, 0.5], ["Zn", "4j", 0, 0.46, 0.5]], "relaxed_in": "r²SCAN", "starting_structure": "a calculated one from the Alexandria database"}, "ground_state": {"method": "r²SCAN", "program": "dft", "energy_above_hull_meV_per_atom": 6, "magnetic_order": "none"}, "notes_on_the_results": {"notes": ["At Sr1, Sr2 and Sr3, a coarser mesh of k-points may change the gradient by up to a quarter, or by 0.04 × 10²¹ V/m² where it is small.", "Where the asymmetry is near 1, Vzz's sign and axis say little."]}, "run_times": {"this_property": ["r²SCAN single point with electric field gradients (11 atoms, 630 k-points): 25 s on 16 vCPUs (AMD EPYC).", "r²SCAN single point with electric field gradients (11 atoms, 288 k-points): 36 s on 4 vCPUs (AMD EPYC).", "Together these used 9.1 vCPU-minutes."]}}